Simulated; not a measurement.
{"conductor": "Ag (fcc)", "boundary": "Σ13 (510)[001] symmetric tilt boundary", "disorientation_deg": 22.6, "series": ["The resistance of grain boundaries in Ag (fcc): symmetric tilt about [001]", "The resistance of the Σ13 (510)[001] symmetric tilt boundary in cubic conductors"], "method": "Landauer transmission at zero bias between two semi-infinite perfect crystals, from plane-wave PAW DFT in our DFT code, in r²SCAN, PBEsol and LAK (the meta-GGA of Lebeda, Aschebrock and Kümmel), all on one structure. The junction's potential comes from a slab of 241 atoms, with about 15 Å or more of each crystal, k-points that span 38 Å or more, a Gaussian smearing of 0.1 eV and no search for lower electronic states. Each crystal's potential comes from a bulk run of its own. The plane waves fade out smoothly around 420 eV in r²SCAN, 330 eV in PBEsol and 570 eV in LAK. The conductance per area, G, is averaged over the electrons' energies at 300 K, with the atoms at rest, and is summed over 1,147 inequivalent k-points in r²SCAN, which the program refined. With G₁ and G₂ the perfect crystals' ballistic conductances, the specific resistance is 1/G − (1/G₁ + 1/G₂)/2, a formula that takes the arriving electrons' directions to be randomised. 1 fΩ m² is 10⁻¹⁵ Ω m². In r²SCAN, PBEsol and LAK we left out the program's second self-consistent run, at 300 K and on refined k-points.", "structure_found_by": "The clean boundary is flat, ordered and at 0 K. 2,803 trials on interatomic potentials, ranked by the learned potential PET-MAD, proposed its forms. r²SCAN relaxed the best in a periodic bicrystal, whose boundaries are about 13 Å apart, and this is the lowest that ended soundly, or the simplest that ties with it. It was then set between two perfect crystals at r²SCAN's lattice, which were held at the offset of that bicrystal's grains, and r²SCAN relaxed the 19 Å between them again, in a slab with about 7 Å or more of each.", "tests": "On 15 ordered grain boundaries in 11 conductors, 25 Å of each crystal in the slab changed the resistance by at most 0.5%. Relaxing a region about 10 Å thicker around each of those boundaries changed its resistance by at most 2%. As a second code, SIESTA with TBtrans repeated 200 of our smaller ordered boundaries in PBEsol, on the same structures and by the same formula. Of those, 95 had a guest, and 183 were drawn at random. It gave no result on 2 more. Our DFT code's whole resistance differed from SIESTA's by a median 1.3%, and by at most 20%.", "lab_check": "This method missed its lab check. As a share of what measured polycrystals show for each boundary crossed, which is itself uncertain by up to twofold, the median resistance of clean coincidence boundaries was about 90% in Al, 20% in Cu and 20% in Ni. Against less certain measurements it was about 50% in Au and 80% in Mo. Aluminium's coherent twin resisted 9 times as much as in its one measurement, in each of two programs. Earlier studies by this method missed too, as real boundaries in bulk metals resisted more than the calculated ones.", "results": {"r²SCAN": {"specific_resistance_fOhm_m2": 0.122, "conductance_per_fOhm_m2": 0.7852, "perfect_crystal's_ballistic_conductance_per_fOhm_m2": 0.868, "percent_of_channels_reflected": 9.54, "program's_estimate_of_the_k_sum's_error_in_the_conductance_percent": 0.3}, "PBEsol": {"specific_resistance_fOhm_m2": 0.134, "conductance_per_fOhm_m2": 0.7755, "perfect_crystal's_ballistic_conductance_per_fOhm_m2": 0.866, "percent_of_channels_reflected": 10.4, "program's_estimate_of_the_k_sum's_error_in_the_conductance_percent": 0.3}, "LAK": {"specific_resistance_fOhm_m2": 0.114, "conductance_per_fOhm_m2": 0.789, "perfect_crystal's_ballistic_conductance_per_fOhm_m2": 0.867, "percent_of_channels_reflected": 8.96, "program's_estimate_of_the_k_sum's_error_in_the_conductance_percent": 0.2}}, "range_across_methods_as_percent_of_their_mean": 16.7, "resistivity_that_one_such_boundary_across_a_line_every_10_nm_would_add_uOhm_cm": {"r²SCAN": 1.22, "PBEsol": 1.34, "LAK": 1.14}, "copper_calculated_likewise": {"boundary": "Σ13 (510)[001] symmetric tilt boundary", "specific_resistance_fOhm_m2": {"r²SCAN": 0.111, "PBEsol": 0.111, "LAK": 0.115}, "this_boundary's_over_that": {"r²SCAN": 1.1, "PBEsol": 1.2, "LAK": 0.99}}, "the_boundary": {"about": "In r²SCAN, for the clean boundary in the periodic bicrystal. A bond joins atoms within 3.5 Å. An atom is disturbed if its neighbours lie, as a root mean square, over a tenth of the shortest bond from their places in either grain.", "lattice_constants_A": [4.105, 4.105, 4.105], "energy_J_m2": 0.545, "excess_volume_A3_per_A2": 0.3, "repeat's_area_A2": 85.9, "the_boundary's_plane_is": "no mirror or glide plane", "disturbed_atoms_per_nm2": 27.9, "net_bonds_missing_per_nm2": 12.8, "shortest_distances_A": {"bicrystal": {"Ag–Ag": 2.68}, "bulk": {"Ag–Ag": 2.9}}}, "its_electrons": {"method": "r²SCAN", "percent_reflected_at_0.15_eV_below_the_Fermi_level_at_it_and_0.15_eV_above": [8.6, 9.5, 11], "least_and_most_Bader_charge_e": {"between_the_crystals": {"Ag": [-0.03, 0.02]}, "in_the_lower_crystal": {"Ag": 0.0}}}, "structure": {"repeat_in_the_plane_A": [[8.2101, 0.0, 0.0], [0.0, 10.4659, 0.0]], "lower_crystal": {"fills_the_heights_below_A": 3.882, "vectors_A": [[-4.105, 0.0, 0.0], [0.0, -10.4659, 0.0], [2.0525, -2.0127, 0.4025]], "atoms_A": [["Ag", 1.028, 5.301, 6.901]]}, "atoms_between_A": [["Ag", 3.08, 8.926, 4.077], ["Ag", 7.185, 8.926, 4.076], ["Ag", 5.132, 6.905, 4.487], ["Ag", 1.027, 6.904, 4.48], ["Ag", 7.183, 4.884, 4.9], ["Ag", 3.082, 4.884, 4.9], ["Ag", 1.027, 2.877, 5.306], ["Ag", 5.132, 2.876, 5.306], ["Ag", 3.078, 0.874, 5.69], ["Ag", 7.186, 0.874, 5.69], ["Ag", 5.132, 9.332, 6.08], ["Ag", 1.027, 9.325, 6.08], ["Ag", 7.189, 7.321, 6.482], ["Ag", 3.076, 7.321, 6.481], ["Ag", 1.027, 5.294, 6.895], ["Ag", 5.133, 5.292, 6.911], ["Ag", 3.082, 3.251, 7.331], ["Ag", 7.182, 3.251, 7.331], ["Ag", 5.132, 1.241, 7.732], ["Ag", 1.027, 1.239, 7.737], ["Ag", 7.197, 9.745, 8.104], ["Ag", 3.067, 9.745, 8.103], ["Ag", 5.132, 7.76, 8.474], ["Ag", 1.027, 7.763, 8.508], ["Ag", 7.201, 5.721, 8.862], ["Ag", 3.063, 5.721, 8.862], ["Ag", 1.027, 3.612, 9.289], ["Ag", 5.132, 3.608, 9.304], ["Ag", 3.067, 1.583, 9.831], ["Ag", 7.197, 1.583, 9.831], ["Ag", 5.132, 10.122, 10.169], ["Ag", 1.027, 10.195, 10.284], ["Ag", 7.2, 8.216, 10.499], ["Ag", 3.063, 8.216, 10.499], ["Ag", 5.132, 6.125, 10.759], ["Ag", 1.027, 6.081, 10.85], ["Ag", 7.208, 4.015, 11.153], ["Ag", 3.055, 4.016, 11.152], ["Ag", 5.132, 1.857, 11.879], ["Ag", 1.027, 2.132, 12.056], ["Ag", 5.132, 8.595, 12.54], ["Ag", 3.018, 0.138, 12.554], ["Ag", 7.246, 0.138, 12.554], ["Ag", 1.027, 8.511, 12.567], ["Ag", 3.121, 6.46, 12.652], ["Ag", 7.143, 6.46, 12.652], ["Ag", 5.131, 4.294, 12.999], ["Ag", 7.772, 3.98, 13.82], ["Ag", 2.49, 3.98, 13.82], ["Ag", 1.026, 6.355, 14.449], ["Ag", 5.132, 6.509, 14.545], ["Ag", 3.06, 8.497, 14.639], ["Ag", 7.203, 8.497, 14.639], ["Ag", 5.131, 0.014, 14.705], ["Ag", 1.026, 0.037, 14.738], ["Ag", 7.162, 1.826, 15.344], ["Ag", 3.101, 1.826, 15.344], ["Ag", 5.131, 3.871, 15.764], ["Ag", 1.026, 3.863, 16.097], ["Ag", 7.193, 5.936, 16.299], ["Ag", 3.069, 5.936, 16.299], ["Ag", 1.026, 8.052, 16.675], ["Ag", 5.131, 8.1, 16.729], ["Ag", 7.19, 10.012, 17.021], ["Ag", 3.072, 10.012, 17.021], ["Ag", 5.131, 1.475, 17.374], ["Ag", 1.026, 1.449, 17.42], ["Ag", 7.117, 3.494, 17.857], ["Ag", 3.145, 3.494, 17.857], ["Ag", 5.131, 5.564, 18.235], ["Ag", 1.026, 5.591, 18.305], ["Ag", 3.08, 7.596, 18.677], ["Ag", 7.181, 7.596, 18.677], ["Ag", 1.026, 9.585, 19.09], ["Ag", 5.131, 9.612, 19.104], ["Ag", 3.08, 1.123, 19.467], ["Ag", 7.181, 1.123, 19.467], ["Ag", 1.026, 3.136, 19.827], ["Ag", 5.131, 3.124, 19.875], ["Ag", 7.172, 5.152, 20.26], ["Ag", 3.089, 5.152, 20.26], ["Ag", 5.131, 7.167, 20.675], ["Ag", 1.025, 7.172, 20.692], ["Ag", 3.078, 9.187, 21.099], ["Ag", 7.183, 9.187, 21.099], ["Ag", 1.025, 0.74, 21.485], ["Ag", 5.13, 0.74, 21.499], ["Ag", 7.191, 2.748, 21.878], ["Ag", 3.069, 2.748, 21.878], ["Ag", 5.13, 4.755, 22.286], ["Ag", 1.025, 4.754, 22.272], ["Ag", 3.08, 6.767, 22.687], ["Ag", 7.181, 6.767, 22.687]], "upper_crystal": {"fills_the_heights_above_A": 22.895, "vectors_A": [[4.105, 0.0, 0.0], [0.0, 10.4659, 0.0], [-2.0525, 2.0127, 0.4025]], "atoms_A": [["Ag", 7.183, 5.165, 20.279]]}}, "run_times": ["r²SCAN relaxation between two leads, in our DFT code (161 atoms): 162 s on 32 vCPUs (AMD EPYC).", "r²SCAN transmission in our DFT code (241 atoms): 12,857 s on 32 vCPUs (AMD EPYC).", "PBEsol transmission in our DFT code (241 atoms): 17,718 s on 32 vCPUs (Intel Xeon).", "LAK transmission in our DFT code, in which at least one calculation stopped for want of memory (241 atoms): 441 s on 32 vCPUs (AMD EPYC).", "LAK transmission in our DFT code (241 atoms): 1,200 s on one H100."]}